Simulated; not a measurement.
{"formula": "MoSe2", "space_group": "R3m", "property": "surface energy and band edges", "of": {"face": "(0 0 0 1)", "terminations": ["Se, with Mo at 1.66 Å beneath it as cut", "Se, with Mo at 1.66 Å beneath it as cut"]}, "method": {"name": "r²SCAN+rVV10 on a slab, with HSE06 for the band edges that are marked so", "program": "dft", "known_error": "In our tests on ten faces, ionisation energies were on average 0.4 eV off in HSE06 and 0.8 in r²SCAN, and up to 1.1 and 1.7 too low (MgO), and seven faces' affinities 0.3 and 0.4 eV off on average, and up to 0.9 and 1.2; the surface energy is untested."}, "notes": ["Layers, chains or molecules can stay where they began, with forces under the limit, so the outer atoms' moves are unsure.", "The cut breaks no bond between nearest neighbours.", "The slab's two sides end in the same planes, but their atoms may lie differently, so its energy and stress are their means, and any pair of numbers has one for each.", "The slab is bare and stoichiometric. A learned potential (PET-OMat) chose its cut, and r²SCAN+rVV10 relaxed it from the crystal's own positions, with its middle held. A reconstruction may have been missed."], "caution": "The crystal's structure or ground state is in some doubt; see the notes after the results.", "structure": {"cell": {"a": 3.308, "c": 19.604}, "sites": [["Mo", "3a", 0, 0, 0], ["Se", "3a", 0, 0, 0.2489], ["Se", "3a", 0, 0, 0.4178]], "relaxed_in": "r²SCAN+rVV10", "starting_structure": "a calculated one from the Open Quantum Materials Database", "slab": {"atoms": 9, "thickness_A": 19.6, "surface_cell": {"a": 3.31, "b": 3.31, "gamma": 120.0}}}, "values": {"mean_surface_energy_J_per_m2": 0.19, "cleavage_energy_meV_per_A2": 23.7, "ionisation_energy_eV": [5.12, 5.22], "electron_affinity_eV": [4.12, 4.22], "ionisation_energy_hse06_eV": [5.3, 5.4], "electron_affinity_hse06_eV": [3.89, 3.99], "mean_tensile_surface_stress_averaged_over_directions_N_per_m": 0.1, "outer_atoms_move_out_from_slab_middle_A": [{"Se": 0.0}, {"Se": 0.0}]}, "ground_state": {"method": "r²SCAN+rVV10", "program": "dft", "energy_above_hull_meV_per_atom": 0, "magnetic_order": "none"}, "notes_on_the_results": {"notes": ["The remaining notes are on the crystal's structure and ground state.", "At its size, the gap in r²SCAN+rVV10 is typically 20 to 40% too narrow, by our tests, and can be under half the real one."]}, "run_times": {"this_property": ["The learned potential PET-OMat, first guess at the structure, which DFT may not use (3 atoms): 11 s on 4 vCPUs (AMD EPYC).", "The learned potential PET-OMat, screening and relaxations of candidate slabs (at most 128 atoms, 12 faces): 1.9 min on 16 vCPUs (AMD EPYC).", "r²SCAN+rVV10 single point, 5 runs: from 7 s (3 atoms, 196 k-points) to 22 s (9 atoms, 49 k-points, cell with vacuum) on 4 vCPUs (Intel Xeon), summing to 74 s.", "r²SCAN+rVV10 relaxation in a fixed cell, 2 runs (25 k-points, cell with vacuum, 2 steps): 12 s (6 atoms) and 29 s (9 atoms) on 4 vCPUs.", "r²SCAN+rVV10 single point with band energies, 3 runs: from 6 s (3 atoms, 128 k-points, bands at 1 k-point) to 34 s (9 atoms, 49 k-points, bands at 19 k-points, cell with vacuum) on 4 vCPUs (Intel Xeon), summing to 47 s.", "HSE06 single point with band energies (3 atoms, 256 k-points, bands at 4 k-points): 33 s on 16 vCPUs (AMD EPYC).", "HSE06 single point (6 atoms, 16 k-points, cell with vacuum): 10 s on 16 vCPUs (AMD EPYC).", "Together these used 54 vCPU-minutes."]}}